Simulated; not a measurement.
{"formula": "Y3ZnC3", "space_group": "Pmma", "property": "Bader charges", "method": {"name": "r²SCAN+rVV10, with Bader's analysis of the density", "program": "our DFT code", "known_error": "In our tests on over 100 crystals, our DFT code's and VASP's mean charges of an element differed by 0.01 e in the median, and by about 0.3 e at most, in perchlorates, where our DFT code's match a calculation with all the electrons."}, "notes": ["Sites are numbered by element in the order of the structure's list, and are given only where an element's atoms differ by 0.05 e or more.", "A Bader charge is not an oxidation state: in a salt it's usually smaller, and in an alloy it also counts how the atoms share the space.", "Our own script averages the atoms' charges, and gives any maximum of the density on a bond between two like atoms of a non-metal or metalloid to those atoms.", "Electrons between the atoms, as in an electride, count as an atom's unless the density has a maximum there."], "structure": {"cell": {"a": 7.017, "b": 3.558, "c": 9.926}, "sites": [["Y", "2e", 0.25, 0, 0.0451], ["Y", "4j", 0.0101, 0.5, 0.303], ["Zn", "2e", 0.25, 0, 0.4959], ["C", "2e", 0.25, 0, 0.2895], ["C", "4j", 0.0084, 0.5, 0.934]], "relaxed_in": "r²SCAN+rVV10", "starting_structure": "a calculated one, made by putting other elements into a structure from the Materials Project or the Crystallography Open Database and relaxing it with the learned potential PET-OMat"}, "values": {"mean_charges_e": {"Y": 1.75, "Zn": -0.9, "C": -1.45}, "charges_of_unlike_sites_e": {"Y1": 1.84, "Y2": 1.7, "C1": -2.03, "C2": -1.16}, "mean_basin_volumes_Å3": {"Y": 16.0, "Zn": 27.6, "C": 16.1}}, "ground_state": {"method": "r²SCAN+rVV10", "program": "our DFT code", "energy_above_hull_meV_per_atom": 28, "magnetic_order": "none"}, "run_times": {"this_property": ["Our DFT code, r²SCAN+rVV10 single point with Bader charges (14 atoms, 352 k-points): 16 s on 16 vCPUs (AMD EPYC)."]}}